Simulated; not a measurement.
{"formula": "VCl2·2H2O", "space_group": "C2/m", "property": "refractive index and optical absorption", "method": {"name": "r²SCAN+U+rVV10 by independent particles, moved to HSE06's gap, without excitons, local fields, phonons or spin–orbit coupling", "program": "dft", "known_error": "We have no test on magnets, and in our tests on 54 other crystals with direct gaps over 1.2 eV, it missed the refractive index measured below the gap by 3% on average."}, "notes": ["In a magnet one shift for all transitions is crude, and those within an ion's own shell, which colour many such crystals, are missing. Local fields would lower the index and the absorption most for light polarised perpendicular to its chains.", "The onsets share the error of HSE06's gap. In our tests on seven magnetic oxides of Ti or V, HSE06's gap was 0.9 to 2.2 eV wider than the measured one.", "The remaining notes are on the crystal's structure and ground state.", "In our tests on oxides, the gap in r²SCAN with a U missed measured ones by 0.5 eV on average, and was about as often too wide as too narrow.", "r²SCAN+U+rVV10 can choose the wrong magnetic order, or give one to a crystal that really has none."], "structure": {"cell": {"a": 7.157, "b": 8.723, "c": 3.541, "beta": 97.14}, "sites": [["V", "2a", 0, 0, 0], ["O", "4g", 0, 0.2421, 0], ["H", "8j", 0.0846, 0.3084, 0.1627], ["Cl", "4i", 0.2471, 0, 0.5562]], "relaxed_in": "r²SCAN+U+rVV10 (U = 1 eV on V)", "starting_structure": "a calculated one from the Alexandria database"}, "values": {"refractive_index_at_long_wavelengths": 1.68, "electronic_permittivity": 2.84, "refractive_index_at_589_nm": 1.7, "refractive_index_at_589_nm_by_polarisation": {"along b": 1.66, "at 35° from a": 1.69, "at 42° from c": 1.76}, "birefringence_at_long_wavelengths": 0.101, "birefringence_at_589_nm": 0.108, "abbe_number": 48, "onset_of_direct_absorption_at_1_per_μm_eV": 5.18, "onset_above_band_gap_eV": 1.0, "onset_of_direct_absorption_at_10_per_μm_eV": 5.72, "direct_absorption_at_589_nm_per_μm": 0, "efficiency_of_an_ideal_solar_cell_0.5_μm_thick_by_direct_absorption_percent": 0.0}, "ground_state": {"method": "r²SCAN+U+rVV10", "program": "dft", "energy_above_hull_meV_per_atom": 0, "magnetic_order": "antiferromagnetic"}, "notes_on_the_results": {"notes": ["Every transition is moved up by 1.16 eV, which makes the least direct gap 4.22 eV, as in HSE06. The band gap in HSE06 is 4.18 eV, and without phonons nothing is absorbed between the two.", "The transition across r²SCAN+U+rVV10's least direct gap is forbidden or nearly so: its Kane energy 2|p|²/m is under 0.01 eV. No transition at that point up to 3.0 eV higher has a mean Kane energy of 1 eV.", "Direct absorption that is under 1 per μm, but can still matter in a thick piece, begins at the least direct gap of 4.22 eV.", "Some polarisation reaches 1 per μm at 5.09 eV, and at 5.24 eV all of them do, a spread of 0.15 eV. The first polarisation lies at 4° from a and the last along b, 90° apart.", "Up to 11 eV, the mean ε₂, smoothed by 0.1 eV, has peaks of 0.90 at 5.8 eV and 3.8 at 8.9 eV."]}, "run_times": {"this_property": ["HSE06 single point with band energies (18 atoms, 30 k-points, bands at 6 k-points, spin-polarised): 18 s on 16 vCPUs (Intel Xeon).", "r²SCAN+U+rVV10 single point with independent-particle optics (18 atoms, 192 k-points, 96-point k-mesh for the optics, 103 bands, k·p interpolation between the k-points, spin-polarised): 46 s on 16 vCPUs (Intel Xeon).", "r²SCAN+U+rVV10 single point with independent-particle optics (18 atoms, 192 k-points, 1 k-point for the optics, 38 empty bands, spin-polarised): 27 s on 16 vCPUs (Intel Xeon).", "Together these used 24 vCPU-minutes."]}}